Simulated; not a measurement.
{"formula": "TiSi", "space_group": "Cmcm", "property": "dilute substitutional solute", "of": {"solute": "Ga"}, "method": {"name": "r²SCAN supercell, relaxed in a fixed cell and corrected for its strain", "program": "dft", "known_error": "In pure non-magnetic metals, plain r²SCAN missed 22 measured heats of solution by 0.13 eV on average and up to 0.5, 32 changes of volume by 0.6 Å³ and up to 3.8, with transition metals' the worst, and 18 bindings with a vacancy by 0.07 eV and up to 0.2, and all three heats at saturation were 0.3 to 0.7 eV too high; no compound was checked."}, "notes": ["One atom of Ga took the place of one of Si or Ti in a supercell of 48 atoms that repeats every 9.4 Å, and the atoms were relaxed in the fixed cell. Each of two unlike sites was calculated."], "values": {"replaces": "Si", "heat_of_solution_from_its_element_eV": -0.09, "chemical_potential_of_the_replaced_atom_for_that_heat_from_its_element_eV": -0.54, "heat_of_solution_at_saturation_eV": 0.11, "change_of_volume_Å3_per_solute_atom": 2.8}, "structure": {"cell": {"a": 3.509, "b": 9.358, "c": 3.593}, "sites": [["Ti", "4c", 0, 0.144, 0.25], ["Si", "4c", 0, 0.4171, 0.25]], "relaxed_in": "r²SCAN", "starting_structure": "a calculated one from the Alexandria database"}, "ground_state": {"method": "r²SCAN", "program": "dft", "energy_above_hull_meV_per_atom": 0, "magnetic_order": "none"}, "notes_on_the_results": {"notes": ["Its heat of solution on Si is −0.09 eV, counted from α-Ga (space group Cmce), so dissolving it gives off heat. That is for the growth of the host that favours the solute most, with a chemical potential, counted from the element at 0 K, of −0.54 eV for Si, in equilibrium with solid Ti₅Si₄ from the Materials Project. The heat would be 2.17 eV on Ti, in the growth that favours each. So those differences needn't be site preferences. The Ga prefers the site of Si to that of Ti by 2.74 eV where the host is grown poorest in Si, and the site of Si to that of Ti by 1.78 eV where it is poorest in Ti. At saturation the heat on Si is 0.11 eV, with chemical potentials, counted from the elements at 0 K, of −0.20 eV for Ga and −0.54 eV for Si, in equilibrium with solid Ti₅Si₄ from the Materials Project and solid TiGa₂ from the Materials Project. The higher the heat at saturation, the less dissolves.", "With the Ga on Si, relaxing moves the nearest atoms: 2 Si by under 0.01 Å; 7 Ti by 0.04 Å outwards on average. The Ga ends 0.05 Å off the site, and as nearest neighbours has 2 Si at 2.40 Å and 7 Ti at 2.56 to 2.82 Å. By the cell's stress and the host's bulk modulus, each atom of Ga would swell the crystal by 2.8 Å³, or 19% of a mean atom's volume. This state has no moments, and no run started with one on the solute.", "On Ti the Ga would change the volume by +3.2 Å³, and has 7 Si at 2.38 to 3.05 Å and 4 Ti at 2.97 Å.", "No site between the atoms was calculated. Each cell was relaxed again after the Ga had been pushed 0.3 Å off its place, so that no symmetry could hold it. That gained no more than 0.02 eV. A lower form may still have been missed. Zero-point motion and the entropy of vibrations are left out."]}, "run_times": {"this_property": ["Choice of a supercell: 2 s on 16 vCPUs (AMD EPYC).", "r²SCAN single point, 3 runs (4 atoms, 2,304 k-points): 9 to 10 s each on 4 vCPUs (AMD EPYC), summing to 28 s.", "r²SCAN single point, 4 runs (48 atoms): from 28 s (3×3×3 k-mesh, spin-polarised) to 56 s (192 k-points) on 16 vCPUs (AMD EPYC), summing to 2.6 min.", "r²SCAN relaxation in a fixed cell, 6 runs (48 atoms, 3×3×3 k-mesh): from 20 s (4 steps) to 41 s (5 steps) on 16 vCPUs (AMD EPYC), summing to 2.9 min.", "Together these used 91 vCPU-minutes.", "Its runs, timed or not, include those on the perfect crystal, but not any shared ones behind its elements' energies and its competing phases."]}}